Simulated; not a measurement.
{"formula": "CaLa2Co9", "space_group": "R-3m", "property": "electric field gradients and quadrupole couplings", "method": {"name": "r²SCAN", "program": "dft", "known_error": "In our tests on 74 crystals, none a known magnet or with a U, 83 quadrupole couplings lay typically 10% from the measured ones, but small ones can be far off, and in four salts with nearly degenerate d orbitals Fe's Mössbauer splittings were mostly 1.6 to 3 times too large."}, "notes": ["The gradients are for atoms at rest. Vzz is the tensor's principal value of largest size. A coupling is the size of eQVzz/h, for the isotope's tabulated quadrupole moment Q (Stone, IAEA, INDC(NDS)-0833, 2021). A site's number counts its element's sites in the structure's order.", "The gradients are those of the magnetic state, whose order, uneven filling of the orbitals or slight distortion can give a site a gradient or an asymmetry that the structure's symmetry forbids. Where it makes a site's atoms differ, the largest is given. An NQR line leaves out the hyperfine field of that order, which would split it.", "The remaining notes are on the crystal's structure and ground state.", "r²SCAN puts the magnetic metals Cr, Fe and Co too low in energy beside many of their compounds, so one that has been made can seem unstable, most of all where that element is among its competing phases.", "r²SCAN can give a metal moments that are too large, or that the real one lacks, and can choose the wrong order."], "caution": "Some of these results are doubtful; see the notes after them.", "structure": {"cell": {"a": 5.132, "c": 24.446}, "sites": [["Ca", "3a", 0, 0, 0], ["La", "6c", 0, 0, 0.1423], ["Co", "3b", 0, 0, 0.5], ["Co", "6c", 0, 0, 0.3273], ["Co", "18h", 0.156, 0.844, 0.4103]], "relaxed_in": "r²SCAN", "starting_structure": "a calculated one from the Alexandria database"}, "values": {"sites": {"Ca": {"Vzz_1e21_V_per_m2": 3.72, "asymmetry": 0.0, "isotope": "43Ca", "quadrupole_coupling_size_MHz": 3.67, "highest_NQR_line_MHz": 0.787}, "La": {"Vzz_1e21_V_per_m2": -7.57, "asymmetry": 0.0, "isotope": "139La", "quadrupole_coupling_size_MHz": 37.7, "highest_NQR_line_MHz": 8.08}, "Co1": {"Vzz_1e21_V_per_m2": -3.57, "asymmetry": 0.0, "Vzz_axis": "along c", "isotope": "59Co", "quadrupole_coupling_size_MHz": 36.2, "highest_NQR_line_MHz": 7.76}, "Co2": {"Vzz_1e21_V_per_m2": -3.3, "asymmetry": 0.0, "Vzz_axis": "along c", "isotope": "59Co", "quadrupole_coupling_size_MHz": 33.5, "highest_NQR_line_MHz": 7.17}, "Co3": {"Vzz_1e21_V_per_m2": 4.5, "asymmetry": 0.54, "Vzz_axis": "at right angles to c", "isotope": "59Co", "quadrupole_coupling_size_MHz": 45.7, "highest_NQR_line_MHz": 9.49}}}, "ground_state": {"method": "r²SCAN", "program": "dft", "energy_above_hull_meV_per_atom": 109, "magnetic_order": "ferromagnetic"}, "notes_on_the_results": {"notes": ["By Löwdin's projections, Co1's d orbitals hold 7.83 electrons, and dxy + dx²−y² − (dxz + dyz)/2 − dz² is +0.17, with z along the axis of Vzz; Co2's d orbitals hold 7.74 electrons, and dxy + dx²−y² − (dxz + dyz)/2 − dz² is +0.09, with z along the axis of Vzz; Co3's d orbitals hold 7.78 electrons, and dxy + dx²−y² − (dxz + dyz)/2 − dz² is −0.04, with z along the axis of Vzz. These counts move charge from anions to cations, so they compare only between sites with like neighbours, and to about 0.03 electron. A positive imbalance makes Vzz more positive, but uneven p orbitals, which aren't counted, often outweigh it.", "At Ca and La, a coarser mesh of k-points may change the gradient by up to a quarter, or by 0.04 × 10²¹ V/m² where it is small."]}, "run_times": {"this_property": ["r²SCAN single point with electric field gradients, 2 runs (12 atoms, spin-polarised): 53 s (500 k-points) and 88 s (1,323 k-points) on 16 vCPUs (Intel Xeon).", "r²SCAN single point (12 atoms, 512 k-points, spin-polarised): 53 s on 16 vCPUs (Intel Xeon).", "Together these used 52 vCPU-minutes."]}}